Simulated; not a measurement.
{"step": "Rh(hfac)(CO)2* → Rh(hfac)(CO)* + CO*", "covered_by": "O*, 10 in the cell, or 5.6 a nm²", "abbreviations": {"hfac": "hexafluoroacetylacetonate, C5HO2F6"}, "face": "Rh(211)", "about": "Part of a network of reactions for the thermal atomic layer deposition of Rh on itself. The slab was cut from the crystal at rev-vdW-DF2's lattice (a = 3.811 Å), and is 8.4 Å thick, with its lowest 50% of atoms held. It has (111) terraces three atoms wide, between (100) steps. In rev-vdW-DF2's tests of this slab with Cl, CO and an adatom, a finer k-mesh than the energies' moved an energy of adsorption by up to 0.02 eV (1.3%), a wider cell (where the site was the same) by 0.006 eV (0.4%), and more held layers by 0.03 eV (1.7%), where the percentages are of those energies' mean size. The clean slab has no moment in rev-vdW-DF2, but r²SCAN+rVV10 has a magnetic state that is 2 meV an atom lower, which isn't used.", "method": "Plane-wave PAW DFT in our DFT code. rev-vdW-DF2 made the structures and vibrations, from starts that learned potentials proposed, and r²SCAN+rVV10, optB88-vdW and RPBE are single points on those structures. optB88-vdW is close kin to rev-vdW-DF2, so their agreement shows little. RPBE has no dispersion, so it binds large fragments too weakly, to the slab and to each other. A star marks what is adsorbed. Energies are electronic, with no zero-point energy unless they say so. PET-MAD ran with D3 dispersion. The slab is Rh120, with its lowest 60 atoms held, in a cell of 1.78 nm² by 27.5 Å, with a dipole correction. Its k-mesh is 2×2 shifted for structures and 2×2 shifted for energies, which are extrapolated from a Gaussian smearing of 0.2 eV. Each energy had a search for lower electronic states. rev-vdW-DF2's also tested for a magnet, and the other methods have spin only where it found one. In a bond or a structure the slab's atoms are marked (s) and the layer's (l), and z is from the slab's highest atom under the layer alone. Atoms count as bonded within 1.22 times the sum of their covalent radii plus 0.1 Å, and hollows of different stacking aren't told apart. Wavenumbers are with the slab held still, so by the reduced mass the stretch of a bond to one of its atoms is too low, by up to about half where that atom is much the lighter. The layer is held still too, so the stretch of a heavy atom's bond to one of its light atoms can be several times too low. The layer's copies are spectators, and whatever the equation names is added to them. Every structure has that same count, which stay whole on the slab but are arranged anew, and its energy is taken against the layer alone, as its own search arranged it, which needn't be the lowest way. What is added can squeeze the spectators into the rest of a small cell, which can cost more than on a wide face at this coverage. Only a metal atom that is added, bare or in a complex, may bond to spectators, and not if one of its ligands is their like. Any other bond to one counts as another species, and so as another step. Whether such a layer would form, or last at a process's temperature, isn't tested here. Each reactant and product is at its lowest found, in a cell of its own with the whole layer. But Rh(hfac)(CO)2* was sought by landing the free molecule, so a lower form may lie behind a barrier. A path may pass through such a form, and the values still count from the given one.", "the_layer_alone_in_rev-vdW-DF2": {"copies_by_their_bonds": {"O to 3 Rh": 10}}, "search": "The learned potential PET-MAD began 18 scans and 40 guesses with the bonds half made, tried tops in 64 further arrangements of the spectators, and refined the lowest. DFT tried 3 of its lowest paths, and a lower one may exist. Moves between sites, of the spectators too, are taken to be faster than the step.", "known_errors": ["Against 15 barriers of small molecules on Ru, Rh, Ir and NiAl, derived from measurements (three are those of functionals that match molecular beams, one of them RPBE), the mean absolute error was 0.41 eV (46% of the mean size) in rev-vdW-DF2, 0.50 (55%) in r²SCAN+rVV10, 0.35 (39%) in optB88-vdW and 0.16 (18%) in RPBE. On average rev-vdW-DF2 put the 7 from the gas 0.56 eV (77%) too low, the 5 splittings on the surface 0.29 eV (31%) too low and the 3 recombinations 0.28 eV (22%) too high. In rev-vdW-DF2, 29 differences between them of over 0.2 eV (0.87 on average) were 58% off, and 86% had the right sign. So rev-vdW-DF2 missed our pass mark (0.2 eV and 25%, with differences under 50% off and 85% right in sign). RPBE met it. Trends between faces are barely tested. No measured case had a halogen, a precursor or a large ligand, or was on Mo or a silicide.", "In all 26 whole reactions that were checked against tabulated enthalpies (of metal halides, carbonyls and RuO₄), all four methods put the way from the gaseous precursor to the film too far uphill, by a mean 1.6 to 1.9 eV a molecule (47% to 57% of the mean size). Their spread doesn't show this error, and how it's shared among the steps is unknown.", "That check is of clean faces. Among spectators only two values were checked, water's binding among O on Ru and CO's barrier to burning among O on Rh (with 0.44 of a layer, against the measured 0.5), and the mean absolute error was 0.18 eV (20% of the mean size) in rev-vdW-DF2, 0.33 (37%) in r²SCAN+rVV10, 0.18 (21%) in optB88-vdW and 0.27 (30%) in RPBE. These are too few for a pass.", "A lower arrangement may exist. A fragment that is no step's reactant has seldom had such a start.", "Of 161 random states and tops on covered faces, a search twice as long from another seed found one lower by over 0.1 eV for 29 (18%), by 1.12 eV at most, and only a higher one for 25. It found one for 1 of the 2 that had none.", "In 14 random cases with no spin in the narrower cells, VASP's r²SCAN+rVV10 gave the saddles' heights over their two ends within 0.008 eV of this program's on average (1.0% of their mean size), and 0.04 eV at worst."], "outcome": "The top is a saddle that was converged on DFT's forces, with a negative curvature along its mode. DFT relaxations from its two sides gave the structures before and after it. Those could stop at 0.05 eV/Å, so either may be a shelf and no true minimum.", "top_above_the_reactants_eV": {"covered": {"rev-vdW-DF2": 0.21, "r²SCAN+rVV10": 0.19, "optB88-vdW": 0.2, "RPBE": 0.19, "range": "0.02 eV, 10% of their mean size (0.02 eV without RPBE)"}}, "top_above_the_free_molecule_eV": {"covered": {"rev-vdW-DF2": -1.92, "r²SCAN+rVV10": -2.56, "optB88-vdW": -1.99, "RPBE": 0.47, "range": "3.03 eV, 175% of their mean size (0.64 eV without RPBE)", "signs": "differ, but only by RPBE's"}, "clean": {"rev-vdW-DF2": -3.77, "r²SCAN+rVV10": -4.64, "optB88-vdW": -3.74, "RPBE": -0.91}}, "entrance": "PET-MAD pressed the molecule through the layer onto the slab and lifted it off in several ways, and DFT relaxed only the highest point of the lowest one or two, with the height of its centre held and springs that keep its bonds from stretching far, which can raise it. A point whose layer then moved by over 0.8 Å is passed over, so the easiest way in may be lower. It lay 2.9 Å from the slab, and at -0.44 eV against the free molecule in rev-vdW-DF2. So no clear barrier over the gas was seen, but the potential may hide one further in.", "rates": {"about": "By transition-state theory, at kT/h over the highest in free energy of the top and the two sides, with no tunnelling, diffusion or count of equivalent paths. Where two fragments meet, a constant is per site, and is to be multiplied by both coverages. The adsorbate's atoms vibrate harmonically on a rigid slab, with imaginary modes and those under 50 cm⁻¹ raised to that, which understates the entropy of what is loosely bound. They leave out the layer's own vibrations and the entropy of its arrangements. The products apart have no energy here, so no rise to them is counted.", "°C": [200, 300, 400], "forward": {"rev-vdW-DF2_zero_point_change_to_the_top_eV": -0.02, "rev-vdW-DF2_prefactor_over_the_top_at_300_°C_per_s": "6.5e+12", "log10_rate_constant_per_s": {"rev-vdW-DF2": [10.8, 11.2, 11.4], "r²SCAN+rVV10": [11.0, 11.3, 11.6], "optB88-vdW": [10.9, 11.3, 11.5], "RPBE": [11.0, 11.3, 11.6], "range": [0.2, 0.1, 0.2], "range_without_RPBE": [0.2, 0.1, 0.2]}}, "from_the_gas": {"about": "Of an ideal gas that is trapped at every collision, and then either leaves or takes this step, on 15 sites a nm². It assumes a free way to where the path begins, which may be a ready hole in the layer, so the real chance may be orders of magnitude lower.", "collisions_per_site_and_s_at_10_Pa": [4200.0, 3800.0, 3500.0], "log10_chance_per_collision_if_the_way_in_is_free": {"rev-vdW-DF2": [0.0, 0.0, 0.0], "r²SCAN+rVV10": [0.0, 0.0, 0.0], "optB88-vdW": [0.0, 0.0, 0.0], "RPBE": [-11.4, -10.5, -9.7], "range": [11.4, 10.5, 9.7], "range_without_RPBE": [0.0, 0.0, 0.0]}}}, "in_rev-vdW-DF2": {"apart": {"Rh(hfac)(CO)2*": "Rh to 5 Rh; C to 1 Rh; C to 2 Rh"}, "along_the_path": {"before": {"eV_against_the_top_on_the_structures_mesh": -0.2, "parting_Rh1–C2_Å": 2.06, "bonded": "Rh to 5 Rh; C to 1 Rh; C to 2 Rh"}, "top": {"eV_against_the_top_on_the_structures_mesh": 0.0, "parting_Rh1–C2_Å": 2.76, "bonded": "Rh to 5 Rh; C to 2 Rh (×2)"}, "after": {"eV_against_the_top_on_the_structures_mesh": -0.08, "parting_Rh1–C2_Å": 3.06, "bonded": "Rh to 5 Rh; C to 3 Rh; C to 2 Rh"}}, "at_the_top": {"bonds_to_the_slab_Å": {"Rh1–Rh(s)": [2.59, 2.62, 2.75, 2.8, 2.86], "C2–Rh(s)": [1.88, 2.52], "C4–Rh(s)": [2.08, 2.11]}, "own_bonds_Å": {"C2–O3": 1.17, "Rh1–C4": 2.04, "C4–O5": 1.2, "Rh1–O6": 2.1, "O6–C7": 1.28, "C7–C8": 1.39, "C8–C10": 1.4, "Rh1–O11": 2.08, "C10–O11": 1.26, "C10–C12": 1.55, "C12–F13": 1.35, "C12–F14": 1.35, "C12–F15": 1.35, "C7–C16": 1.55, "C16–F17": 1.35, "C16–F18": 1.35, "C16–F19": 1.35}, "bader_charge_e": -0.55, "bader_charges_e": {"Rh1": 0.56, "C2": 0.88, "O3": -1.08, "C4": 0.72, "O5": -1.06, "O6": -1.07, "C7": 0.79, "C8": -0.01, "C10": 0.82, "O11": -1.04, "C12": 1.78, "F13": -0.61, "F14": -0.61, "F15": -0.62, "C16": 1.77, "F17": -0.63, "F18": -0.62, "F19": -0.62}, "work_function_eV": {"the_layer_alone": 5.63, "with_it": 5.78}, "wavenumbers_cm-1": "122i 13 18 27 30 40 68 80 87 88 109 118 132 149 158 173 197 202 222 244 255 256 312 337 353 370 374 379 404 416 470 486 490 509 563 574 654 698 717 741 793 815 928 1064 1085 1106 1124 1130 1147 1202 1269 1428 1519 1568 1688 1895 3164", "to_the_nearest_spectators_Å": ["C2–O(l) 2.95", "C2–O(l) 2.96", "O5–O(l) 2.98"]}}, "notes": ["Rh(hfac)(CO)2* is bound differently on the clean face (Rh to 5 Rh; C to 1 Rh (×4); O to 1 Rh), so the two faces' values are of unlike states.", "In RPBE the reactant lies above the free molecule at this structure, so barriers and rates from that state mean little there."], "run_times": ["a search for a fragment's layers with the learned potential PET-MAD (160 atoms): 5,590 s on 16 vCPUs (Intel Xeon).", "anneals by molecular dynamics, and relaxations with a learned potential, and not DFT (130 atoms): 33 s on one shared H100.", "relaxations with a learned potential, and not DFT (130 atoms): 1 s on one shared H100.", "rev-vdW-DF2 relaxation of a slab in our DFT code, 4 runs (130 atoms): 107 to 210 s each on 16 vCPUs (AMD EPYC, Intel Xeon).", "rev-vdW-DF2 single point on a slab in our DFT code, with a search for lower electronic states, 4 runs (130 to 149 atoms): 101 to 682 s each on 16 vCPUs (AMD EPYC).", "a search for a fragment's poses with the learned potential PET-MAD (139 atoms): 3,197 s on 16 vCPUs (Intel Xeon).", "a search for a step's saddles with the learned potential PET-MAD, 2 runs (139 to 149 atoms): 1,406 to 2,493 s each on 16 vCPUs (AMD EPYC).", "a search for a fragment's poses among spectators with the learned potential PET-MAD (149 atoms): 2,666 s on 16 vCPUs (Intel Xeon).", "rev-vdW-DF2 search for a saddle and its ends in our DFT code, with the learned potential PET-MAD choosing the steps (149 atoms): 6,465 s on 16 vCPUs (Intel Xeon).", "r²SCAN+rVV10 single point on a slab in our DFT code, with a search for lower electronic states, 2 runs (130 to 149 atoms): 322 to 566 s each on 16 vCPUs (AMD EPYC, Intel Xeon).", "optB88-vdW single point on a slab in our DFT code, with a search for lower electronic states, 2 runs (130 to 149 atoms): 100 to 148 s each on 16 vCPUs (AMD EPYC).", "RPBE single point on a slab in our DFT code, with a search for lower electronic states, 2 runs (130 to 149 atoms): 75 to 112 s each on 16 vCPUs (AMD EPYC).", "rev-vdW-DF2 force constants of an adsorbate by finite differences in our DFT code, 4 runs (149 atoms): 1,737 to 2,622 s each on 16 vCPUs (AMD EPYC, Intel Xeon)."]}